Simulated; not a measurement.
{"formula": "AgIO3", "space_group": "Pbca", "property": "an insulator's band gap by Slater's half-occupation idea, a semilocal stand-in for GW", "method": {"name": "the DFT-1/2 method, starting from the crystal as relaxed in r²SCAN+rVV10", "program": "VASP 6.6.1; Quantum ESPRESSO 7.5 for the free atoms' tabulated potentials", "run_in": "PBEsol-1/2", "in_general": "Ferreira, Marques and Teles's method (2008) adds to PBEsol the change in an atom's potential on losing half an electron, cut off to give the widest gap. It is self-consistent, without spin–orbit coupling. Against Tran and Blaha's measured gaps (2017), ours average 0.3 eV too wide for 32 semiconductors (at worst 1.0), and too narrow for five wide-gap oxides (0.5), seven wide-gap halides (1.0), and copper(I) oxide and halides (0.9). Quantum ESPRESSO's atomic code gives that change in the potential, and VASP the levels. Our own scripts trim the change, add it to the PAW data, choose the shells and radii, and find the band edges.", "caveats": ["Its base functional and its rule for d shells were kept here partly because the alternatives overshot measured gaps further, and this crystal may have been among those compared."]}, "notes": ["In plain PBEsol, the valence top's projection on the atoms' orbitals is 60% Ag d and 36% O p. Half an electron was taken from each of Ag 4d and O 2p."], "structure": {"cell": {"a": 5.367, "b": 7.411, "c": 15.127}, "sites": [["Ag", "8c", 0.2399, 0.1543, 0.2109], ["I", "8c", 0.2243, 0.5969, 0.9189], ["O", "8c", 0.0133, 0.7099, 0.4137], ["O", "8c", 0.0164, 0.5778, 0.0878], ["O", "8c", 0.1719, 0.0968, 0.8037]], "relaxed_in": "r²SCAN+rVV10", "starting_structure": "a calculated one from the Materials Project"}, "values": {"band_gap_in_PBEsol-1/2_in_eV": 3.73, "excess_of_the_least_direct_gap_over_the_band_gap_in_PBEsol-1/2_in_eV": 0.03}, "notes_on_the_results": {"notes": ["Band gap in PBEsol-1/2, by VASP, on the structure that r²SCAN+rVV10 gave: 3.73 eV, indirect, from a point near k = (0, 0.28, 0) to Γ. At their nearest, the two edges' k-points lie 0.24 Å⁻¹ apart. The least direct gap is 3.76 eV, at Γ. Here k is in the reciprocal axes of the conventional cell.", "The radii were scanned on a coarser k-mesh, where plain PBEsol gives a gap of 2.26 eV. Each shell was scanned with the other kept shells corrected. With Ag 4d's potential cut off at 1.23, 1.43 and 1.68 Å, the gap is 3.63, 3.73 and 3.58 eV, against 2.23 without it, so 1.41 Å was taken, at the peak of a curve through those. With O 2p's potential cut off at 1.13, 1.32 and 1.54 Å, the gap is 3.64, 3.73 and 3.63 eV, against 2.94 without it, so 1.31 Å was taken, at the peak of a curve through those.", "With the correction, the projection is 66% Ag d and 32% O p at the valence top, and 27% I p, 27% O p, 18% Ag s and 16% O s at the conduction bottom.", "Band gap in r²SCAN+rVV10 itself, by our DFT code in the ground state: 2.68 eV, indirect, from a point near k = (0, 0.27, 0) to Γ."]}, "run_times": {"this_calculation": ["VASP, PBEsol-1/2 ground state and band-edge search, with the coarser runs that choose the correction (40 atoms, 18 k-points): 42 min on 16 vCPUs (Intel Xeon)."]}}